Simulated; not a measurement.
{"series": "Sb on P's site in different crystals, at a charge of 0, as a scatterer of heat", "what_changes": "the host, in order of its own conductivity", "about": "These values are gathered from the members' own records, and the series may have further members that aren't given here. A pair of members is compared in the methods that have both. The methods disagree on it if two put it in opposite orders, each by more than any stated margin, and it's otherwise too close to tell if one is within that margin. Signs are counted likewise. A percentage is null where the mean size is within the margin. Agreement between methods doesn't show that they're right.", "quantities": [{"quantity": "the thermal resistivity that 1e20 defects per cm³ add at 300 K, in m K/kW", "methods_and_checks": ["Each value is from VASP's force constants in that method, our T-matrix for one defect, and phono3py's Boltzmann equation, with our own sum over the three lowest branches. HSE06 and PBEsol take part of their force constants from r²SCAN, so the three aren't independent. Scattering by free carriers is left out, and for dopants that give them the measured added resistivity is typically four times r²SCAN's. For other impurities r²SCAN's is typically off by a factor of 1.6, either way. Both missed our pass mark of 1.5. Defects nearly always lower the conductivity, so the tally of signs says little here."], "members": [{"member": "InP", "r²SCAN": 19.4, "HSE06": 17.4, "PBEsol": 21.7}, {"member": "GaP", "r²SCAN": 14.3, "HSE06": 13.6, "PBEsol": 14.5}, {"member": "AlP", "r²SCAN": 12.2, "HSE06": 12.0, "PBEsol": 13.3}, {"member": "BP", "r²SCAN": 4.68, "HSE06": 4.38, "PBEsol": 4.65}], "agreement": {"all methods": {"on_each_member's_sign": {"agree": 4, "disagree": 0}, "on_each_pair's_order": {"agree": 6, "disagree": 0}}, "HSE06 against r²SCAN": {"on_each_member's_sign": {"agree": 4, "disagree": 0}, "on_each_pair's_order": {"agree": 6, "disagree": 0}, "mean_difference": -0.8, "mean_absolute_difference_as_percent_of_the_mean_size": 6.3, "mean_absolute_difference_in_changes_between_members_as_percent_of_their_mean_size": 12.5}, "PBEsol against r²SCAN": {"on_each_member's_sign": {"agree": 4, "disagree": 0}, "on_each_pair's_order": {"agree": 6, "disagree": 0}, "mean_difference": 0.893, "mean_absolute_difference_as_percent_of_the_mean_size": 7.2, "mean_absolute_difference_in_changes_between_members_as_percent_of_their_mean_size": 17.1}}}, {"quantity": "the fall in the conductivity, as a mean over directions, at 300 K with 1e20 defects per cm³, in per cent", "methods_and_checks": ["Each value is from VASP's force constants in that method, our T-matrix for one defect, and phono3py's Boltzmann equation, with our own sum over the three lowest branches. HSE06 and PBEsol take part of their force constants from r²SCAN, so the three aren't independent. Scattering by free carriers is left out, and for dopants that give them the measured added resistivity is typically four times r²SCAN's. For other impurities r²SCAN's is typically off by a factor of 1.6, either way. Both missed our pass mark of 1.5. Defects nearly always lower the conductivity, so the tally of signs says little here."], "members": [{"member": "InP", "r²SCAN": 55.2, "HSE06": 55.0, "PBEsol": 53.3}, {"member": "GaP", "r²SCAN": 59.5, "HSE06": 60.5, "PBEsol": 58.8}, {"member": "AlP", "r²SCAN": 56.6, "HSE06": 56.3, "PBEsol": 52.9}, {"member": "BP", "r²SCAN": 67.9, "HSE06": 69.2, "PBEsol": 68.9}], "agreement": {"margin": 1.0, "all methods": {"on_each_member's_sign": {"agree": 4, "disagree": 0}, "on_each_pair's_order": {"agree": 5, "disagree": 0, "too_close_to_tell": 1}}, "HSE06 against r²SCAN": {"on_each_member's_sign": {"agree": 4, "disagree": 0}, "on_each_pair's_order": {"agree": 6, "disagree": 0}, "mean_difference": 0.45, "mean_absolute_difference_as_percent_of_the_mean_size": 1.2, "mean_absolute_difference_in_changes_between_members_as_percent_of_their_mean_size": 14.6}, "PBEsol against r²SCAN": {"on_each_member's_sign": {"agree": 4, "disagree": 0}, "on_each_pair's_order": {"agree": 5, "disagree": 0, "too_close_to_tell": 1}, "mean_difference": -1.33, "mean_absolute_difference_as_percent_of_the_mean_size": 3.1, "mean_absolute_difference_in_changes_between_members_as_percent_of_their_mean_size": 37.3}}}, {"quantity": "the guest's mean stiffness against being moved alone, as a change in per cent from that of the atom that it replaces", "methods_and_checks": ["Each value is from VASP's force constants in that method, our T-matrix for one defect, and phono3py's Boltzmann equation, with our own sum over the three lowest branches. HSE06 and PBEsol take part of their force constants from r²SCAN, so the three aren't independent. Scattering by free carriers is left out, and for dopants that give them the measured added resistivity is typically four times r²SCAN's. For other impurities r²SCAN's is typically off by a factor of 1.6, either way. Both missed our pass mark of 1.5."], "members": [{"member": "InP", "r²SCAN": -3.0, "HSE06": -2.0, "PBEsol": -4.0}, {"member": "GaP", "r²SCAN": 0.0, "HSE06": -1.0, "PBEsol": -2.0}, {"member": "AlP", "r²SCAN": -2.0, "HSE06": -2.0, "PBEsol": -4.0}, {"member": "BP", "r²SCAN": 1.0, "HSE06": 1.0, "PBEsol": 0.0}], "agreement": {"margin": 2.0, "all methods": {"on_each_member's_sign": {"agree": 0, "disagree": 0, "too_close_to_tell": 4}, "on_each_pair's_order": {"agree": 2, "disagree": 0, "too_close_to_tell": 4}}, "HSE06 against r²SCAN": {"on_each_member's_sign": {"agree": 0, "disagree": 0, "too_close_to_tell": 4}, "on_each_pair's_order": {"agree": 2, "disagree": 0, "too_close_to_tell": 4}, "mean_difference": 0.0, "mean_absolute_difference_as_percent_of_the_mean_size": null, "mean_absolute_difference_in_changes_between_members_as_percent_of_their_mean_size": 42.9}, "PBEsol against r²SCAN": {"on_each_member's_sign": {"agree": 1, "disagree": 0, "too_close_to_tell": 3}, "on_each_pair's_order": {"agree": 2, "disagree": 0, "too_close_to_tell": 4}, "mean_difference": -1.5, "mean_absolute_difference_as_percent_of_the_mean_size": null, "mean_absolute_difference_in_changes_between_members_as_percent_of_their_mean_size": 28.6}}}]}